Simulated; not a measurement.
{"material": "amorphous Sb₃₆Ge₃₁Se₃₃", "family": "infrared chalcogenide glasses", "design": {"base": "Ge", "second": "Se", "second_percent": 33, "third": "Sb", "third_percent": 36, "fourth": null, "fourth_percent": 0}, "nominal_atomic_percent": {"Ge": 31.0, "Sb": 36.0, "Se": 33.0}, "method": "One cell of this glass, which learned potentials quenched from the melt and DFT then relaxed. One cell's values scatter about the glass's. The melts were cooled under a load, which was chosen to bring six trial glasses near their measured densities. So fast a quench leaves more disorder than a real glass has, and the composition may really crystallise or unmix. VASP then calculated the cells in r²SCAN+rVV10 at one k-point, without spin. A cell counts as relaxed if no force is over 0.15 eV/Å. A learned potential proposes how the ions follow a strain or a field, and directions in which it slides are pinned. That can leave one cell's modulus a fifth too high. The moduli are Voigt's averages, an upper bound. Neighbours are counted within 0.4 Å of the sum of their covalent radii but not across four-membered rings, and their means are over the atoms. The mean bond length averages each kind of bond's median. The formation energy is from the elements' crystals and molecules, whose runs had their own cutoff and k-meshes, with no correction. The electrons' responses are plain r²SCAN's. The spectrum is of independent electrons on a finer mesh, with the empty bands raised by HSE06's shift. Tauc's line is fitted where α is 100,000 to 400,000 per cm. The index is at 1550 nm, from that spectrum alone. The index leaves out the defects' absorption, below the Tauc gap or under 0.25 eV in r²SCAN. A nearly gapless cell's index can be a fifth from the others'.", "check_against_measurements": {"summary": "Against measurements on chalcogenide films and glasses, this method's mean error, and its root-mean-square error in a change, were: density 3% low and 4% (32 cases, and 1 with no value); Young's modulus 14% low and 20% (32 cases); index 7% high and 11% (18 cases); dielectric constant κ 4% high and 24% (8 cases, and 2 with no value); Tauc gap 22% low and 29% (27 cases). Over amorphous materials of all sorts, they were 1% high and 2% for 50 bond lengths, and 1% high and 13% for 53 coordination numbers. Between like materials the Tauc gap did no better than predicting no change. There were too few cases to judge dielectric constant κ. No formation energy or thermal conductivity was compared.", "properties": {"density": {"bar": "met", "least_change_taken_as_resolved": "10%"}, "Young's modulus": {"bar": "missed, with an error in a change of 20%, against a bar of 13% and 44% for predicting no change", "least_change_taken_as_resolved": "22%"}, "refractive index": {"bar": "missed, with an error in a change of 11%, against a bar of 3.5% and 22% for predicting no change", "least_change_taken_as_resolved": "13%"}, "mean bond length": {"bar": "missed, with an error in a change of 2.7% among films, against a bar of 2% and 22% for predicting no change", "least_change_taken_as_resolved": "4%"}, "mean coordination number": {"bar": "missed, with an error in a change of 13% (15% among films), against a bar of 10% and 69% for predicting no change", "least_change_taken_as_resolved": "17%"}}, "failed": {"Tauc gap, between like materials": "an error in a change of 29%, against a bar of 9% and 24% for predicting no change"}}, "atoms_in_the_cell": {"Ge": 31, "Sb": 36, "Se": 33}, "density_g_per_cm3": 5.321, "youngs_modulus_gpa": 31.433, "mean_coordination": 3.1, "mean_bond_length_angstrom": 2.627, "formation_energy_ev_per_atom": -0.022, "refractive_index": 4.635, "tauc_gap_ev": 0.375, "bulk_modulus_gpa": 24.083, "shear_modulus_gpa": 12.255, "hse06_gap_between_levels_at_gamma_ev": 0.622, "failures": ["It gave no response to a field. Its ε∞ was very uneven or far too large, as a level in the gap can make it, and is left out."], "structure_from_the_learned_potential": {"cubic_cell_side_angstrom": 14.104, "positions_angstrom": {"Ge": [[6.381, 0.633, 4.434], [4.002, 12.535, 2.457], [3.857, 7.531, 12.869], [1.097, 9.964, 2.592], [0.515, 12.309, 6.599], [0.143, 10.008, 5.808], [9.629, 10.679, 10.271], [6.093, 11.62, 1.41], [10.684, 5.58, 5.081], [12.851, 2.719, 0.57], [3.776, 11.367, 4.657], [9.31, 9.136, 6.268], [10.098, 5.463, 13.418], [1.095, 5.45, 12.025], [10.081, 7.487, 9.839], [1.871, 11.929, 1.373], [5.111, 2.646, 7.742], [2.243, 9.497, 4.701], [13.278, 4.184, 9.654], [6.732, 6.183, 0.199], [8.633, 3.624, 7.641], [2.981, 2.296, 9.04], [10.861, 4.174, 8.721], [4.15, 3.561, 12.491], [13.17, 1.392, 7.5], [5.35, 8.665, 9.225], [10.633, 11.085, 0.852], [6.029, 11.066, 5.559], [6.398, 0.646, 6.85], [4.37, 5.476, 0.03], [8.718, 14.057, 9.396]], "Sb": [[6.368, 2.191, 11.646], [12.039, 2.583, 3.095], [1.472, 2.34, 6.79], [2.663, 1.959, 14.062], [0.628, 4.573, 0.553], [2.753, 6.926, 4.406], [0.003, 0.613, 13.583], [7.443, 12.367, 3.759], [0.686, 5.016, 7.375], [9.773, 0.818, 2.59], [1.64, 3.532, 3.094], [5.431, 2.236, 1.445], [3.903, 11.924, 8.885], [12.47, 0.401, 9.955], [7.694, 2.678, 3.361], [0.718, 9.754, 9.535], [0.119, 5.778, 4.29], [7.431, 8.241, 12.687], [6.564, 12.257, 7.853], [12.802, 9.56, 3.63], [3.517, 5.974, 7.055], [4.383, 0.424, 10.294], [7.841, 8.814, 2.918], [9.282, 1.327, 13.947], [3.708, 13.673, 12.885], [6.495, 0.191, 13.772], [3.947, 0.88, 3.458], [2.063, 11.32, 12.889], [9.673, 11.87, 5.418], [11.488, 12.064, 3.205], [13.361, 6.88, 1.661], [13.388, 11.988, 12.308], [10.361, 12.9, 13.003], [5.086, 9.832, 13.475], [4.185, 4.877, 2.643], [3.053, 4.636, 10.28]], "Se": [[10.13, 7.89, 4.244], [8.282, 9.006, 9.203], [8.747, 1.208, 7.063], [10.218, 1.65, 10.372], [11.312, 9.157, 11.066], [1.608, 8.029, 1.321], [10.822, 4.797, 2.652], [5.444, 6.935, 11.089], [6.638, 4.071, 8.909], [12.803, 10.308, 0.089], [10.489, 12.3, 8.778], [2.937, 9.182, 8.246], [0.348, 13.696, 1.868], [5.382, 10.632, 10.753], [5.211, 9.326, 2.129], [7.382, 6.295, 2.504], [11.041, 6.54, 7.878], [11.754, 3.099, 6.592], [6.791, 8.81, 5.72], [12.924, 13.765, 5.828], [0.526, 12.352, 8.981], [13.0, 5.944, 11.244], [0.037, 2.23, 10.92], [9.238, 5.617, 10.983], [7.942, 4.204, 13.732], [4.5, 3.867, 5.773], [13.356, 8.833, 7.633], [2.791, 13.056, 6.147], [11.235, 3.216, 13.033], [1.706, 7.783, 11.932], [8.314, 4.825, 5.621], [9.368, 9.025, 0.606], [8.274, 11.856, 11.88]]}}, "structure_relaxed_by_dft": {"cubic_cell_side_angstrom": 14.234, "positions_angstrom": {"Ge": [[6.418, 0.668, 4.425], [4.008, 12.622, 2.655], [3.845, 7.612, 12.98], [1.062, 10.063, 2.744], [0.562, 12.478, 6.765], [0.117, 10.192, 5.953], [9.851, 10.725, 10.411], [6.065, 11.766, 1.526], [10.621, 5.526, 5.127], [12.833, 2.656, 0.625], [3.765, 11.393, 4.812], [9.405, 9.209, 6.316], [10.159, 5.454, 13.531], [1.214, 5.377, 12.083], [10.202, 7.499, 9.961], [1.872, 12.049, 1.557], [5.233, 2.632, 7.732], [2.202, 9.51, 4.852], [13.539, 4.116, 9.716], [6.784, 6.31, 0.222], [8.766, 3.578, 7.748], [3.08, 2.374, 8.998], [11.06, 4.165, 8.728], [4.382, 3.665, 12.37], [13.377, 1.52, 7.575], [5.386, 8.762, 9.351], [10.66, 11.283, 0.9], [6.083, 11.19, 5.614], [6.493, 0.649, 6.851], [4.457, 5.515, 14.112], [8.881, 14.087, 9.457]], "Sb": [[6.413, 1.937, 11.575], [12.012, 2.499, 3.17], [1.544, 2.408, 6.792], [2.836, 2.232, 14.075], [0.182, 4.814, 0.497], [3.065, 7.061, 4.26], [0.101, 0.608, 13.887], [7.53, 12.502, 3.801], [0.908, 5.183, 7.396], [9.709, 0.867, 2.519], [1.589, 3.519, 2.639], [5.368, 2.036, 1.323], [3.914, 11.979, 8.931], [12.677, 0.456, 10.049], [7.665, 2.791, 3.288], [0.745, 9.855, 9.641], [0.501, 5.7, 4.358], [7.437, 8.378, 12.836], [6.61, 12.405, 7.923], [12.872, 9.837, 3.76], [3.722, 6.024, 6.975], [4.336, 0.395, 10.249], [7.96, 8.91, 2.955], [9.188, 1.376, 13.961], [3.482, 13.909, 12.846], [6.26, 14.013, 13.539], [3.929, 0.889, 3.522], [2.051, 11.452, 13.198], [9.748, 11.935, 5.487], [11.538, 12.32, 3.277], [13.295, 6.976, 2.064], [13.462, 12.338, 12.499], [10.434, 13.108, 13.121], [5.052, 9.891, 13.728], [4.209, 4.653, 2.373], [3.268, 4.764, 10.152]], "Se": [[10.135, 7.863, 4.285], [8.453, 9.091, 9.337], [8.866, 1.153, 7.126], [10.369, 1.594, 10.391], [11.48, 9.137, 11.211], [1.355, 8.13, 1.361], [10.929, 4.798, 2.714], [5.528, 7.053, 11.233], [6.724, 4.069, 8.956], [12.892, 10.627, 0.153], [10.675, 12.322, 8.852], [2.938, 9.267, 8.308], [0.372, 13.851, 2.07], [5.357, 10.724, 10.857], [5.131, 9.451, 2.177], [7.349, 6.42, 2.549], [11.061, 6.572, 7.946], [11.973, 3.227, 6.573], [6.877, 8.932, 5.748], [13.157, 13.965, 5.923], [0.586, 12.501, 9.164], [13.182, 5.864, 11.329], [0.103, 2.188, 11.139], [9.195, 5.751, 11.186], [7.988, 4.306, 13.915], [4.614, 3.864, 5.747], [13.375, 9.058, 7.782], [2.884, 13.157, 6.304], [11.165, 3.025, 13.186], [1.693, 7.789, 12.068], [8.31, 4.567, 5.569], [9.552, 9.128, 0.656], [8.417, 11.943, 11.963]]}}, "run_times": ["melt and quench on a learned NEP in LAMMPS, and an anneal on PET-MAD-S 1.6, 6 runs (100 atoms): 1,100 to 1,967 s each on 4 vCPUs (AMD EPYC).", "r²SCAN+rVV10 relaxation in VASP, 6 runs (100 atoms): 570 to 1,295 s each on 16 vCPUs (AMD EPYC, Intel Xeon).", "r²SCAN response to a field in VASP, 2 runs (100 atoms): 2,264 to 4,000 s each on 16 vCPUs (AMD EPYC, Intel Xeon).", "r²SCAN+rVV10 elastic constants in VASP, 6 runs (100 atoms): 574 to 1,342 s each on 16 vCPUs (AMD EPYC, Intel Xeon).", "HSE06 levels in VASP, 4 runs (100 atoms): 155 to 228 s each on 16 vCPUs (AMD EPYC).", "r²SCAN optical spectrum in VASP, 4 runs (100 atoms): 380 to 701 s each on 16 vCPUs (AMD EPYC, Intel Xeon).", "r²SCAN+rVV10 force constants in VASP (100 atoms): 498 s on 16 vCPUs (AMD EPYC).", "r²SCAN response to a field in VASP, with no result, 2 runs: 80 to 81 s each on 16 vCPUs (AMD EPYC, Intel Xeon)."]}